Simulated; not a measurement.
{"formula": "AcBr3", "space_group": "P6_3/m", "property": "Seebeck coefficient against doping and temperature", "of": {"carriers": "holes"}, "method": {"name": "Boltzmann equation at a constant relaxation time, on r²SCAN's bands with spin–orbit coupling and without rVV10", "program": "The DFT code and BoltzTraP2 26.3.1", "known_error": "In our only tests with gaps over 1 eV in r²SCAN, on three oxides and TiCoSb, whose gaps reach 2.2 eV, it fell short of all 14 measured coefficients, typically by a third."}, "notes": ["BoltzTraP2 interpolated the bands from 61 k-points that symmetry leaves distinct, and misses further points near the edges by about 3 meV.", "Each mass is that of one parabolic band with as many holes and the same conductivity or Seebeck coefficient.", "The values without an axis are for grains of all orientations side by side.", "While one sign of carrier conducts, the coefficient depends on how the relaxation time changes with energy, and not on its length. The second set of values has scattering in proportion to the density of states, which in doped crystals missed measurements by more, nearly always falling short, and sometimes had the wrong sign.", "The highest power factor is sought among the dopings of 10¹⁷ to 10²¹ per cm³ that give the coefficient the carriers' own sign, and leave the Fermi level within 0.5 eV of the gap.", "Doping only moves the Fermi level in the static crystal's bands, which is crude at 10²¹ per cm³. Phonon drag and polarons are left out, and whether the crystal can be so doped or so heated isn't calculated.", "The remaining notes are on the crystal's structure and ground state.", "The gap of a halide in r²SCAN+rVV10 is typically 25 to 35% too narrow, by our tests.", "With spin–orbit coupling a gap in r²SCAN+rVV10 is usually too narrow, so it needn't be nearer the real one than the gap without."], "caution": "The crystal's structure or ground state is in some doubt; see the notes after the results.", "structure": {"cell": {"a": 8.08, "c": 4.707}, "sites": [["Ac", "2c", "1/3", "2/3", 0.25], ["Br", "6h", 0.3826, 0.0857, 0.25]], "relaxed_in": "r²SCAN+rVV10", "starting_structure": "a measured one from the Crystallography Open Database"}, "values": {"net_doping_per_cm3": [1e+18, 1e+19, 1e+20, 1e+21], "seebeck_coefficient_microvolt_per_K": {"300 K": [623, 426, 234, 81], "600 K": [712, 513, 317, 133], "900 K": [756, 558, 360, 168]}, "seebeck_coefficient_with_scattering_by_density_of_states_microvolt_per_K": {"300 K": [551, 355, 171, 34], "600 K": [651, 453, 259, 90], "900 K": [709, 510, 314, 132]}, "seebeck_coefficient_by_axis_microvolt_per_K": {"a": {"300 K": [625, 427, 236, 79], "600 K": [706, 507, 310, 121], "900 K": [744, 546, 348, 153]}, "c": {"300 K": [621, 423, 232, 84], "600 K": [720, 522, 326, 149], "900 K": [771, 573, 375, 186]}}, "conductivity_over_relaxation_time_1e18_per_ohm_m_s": {"300 K": [0.015, 0.15, 1.5, 12], "600 K": [0.012, 0.12, 1.2, 10], "900 K": [0.0095, 0.095, 0.94, 8.2]}, "conductivity_over_relaxation_time_by_axis_1e18_per_ohm_m_s": {"a": {"300 K": [0.014, 0.14, 1.3, 11], "600 K": [0.011, 0.11, 1.0, 8.6], "900 K": [0.008, 0.08, 0.79, 6.6]}, "c": {"300 K": [0.019, 0.19, 1.8, 15], "600 K": [0.015, 0.15, 1.5, 13], "900 K": [0.013, 0.13, 1.2, 11]}}, "fermi_level_below_the_valence_band_top_eV": {"300 K": [-0.12, -0.06, 0.01, 0.12], "600 K": [-0.3, -0.18, -0.06, 0.09], "900 K": [-0.51, -0.33, -0.15, 0.05]}, "conductivity_mass_in_electron_masses": {"300 K": [1.8, 1.8, 1.9, 2.3], "600 K": [2.3, 2.3, 2.4, 2.8], "900 K": [3.0, 3.0, 3.0, 3.4]}, "seebeck_mass_in_electron_masses": {"300 K": [2.7, 2.7, 2.8, 2.8], "600 K": [2.7, 2.7, 2.7, 2.6], "900 K": [2.5, 2.5, 2.5, 2.4]}, "highest_power_factor_over_relaxation_time_1e10_W_per_m_K2_s": {"300 K": 10, "600 K": 19, "900 K": 23}, "doping_at_that_power_factor_per_cm3": {"300 K": 3e+20, "600 K": 6e+20, "900 K": 8e+20}, "seebeck_coefficient_at_that_power_factor_microvolt_per_K": {"300 K": 144, "600 K": 173, "900 K": 183}, "gap_of_these_bands_eV": 4.39}, "ground_state": {"method": "r²SCAN+rVV10", "program": "dft", "energy_above_hull_meV_per_atom": 0, "magnetic_order": "none"}, "notes_on_the_results": {"notes": ["The bands have a gap of 4.39 eV, against a gap of 4.59 eV without spin–orbit coupling. r²SCAN puts empty f bands too low and filled ones too high, so these results would be unreliable if the narrow f bands of Ac lay near a band edge, which this calculation doesn't tell.", "Within 0.3 eV of their top, the valence bands have maxima at Γ (one valley, shared by 2 bands).", "The remaining notes are on the crystal's structure and ground state.", "Only estimates put some other structures of this formula higher, so one may still be lower. They rest partly on a stored DFT result in the DFT code's r²SCAN+D4, shifted by a fit to the scale of the DFT code's r²SCAN+rVV10, and partly on a structure that a learned potential relaxed, and DFT didn't."]}, "run_times": {"this_property": ["r²SCAN single point, 2 runs (8 atoms): 6 s (45 k-points) and 11 s (200 k-points) on 4 vCPUs (AMD EPYC).", "r²SCAN single point with band energies, 2 runs (8 atoms, 45 k-points): 9 s (bands at 10 k-points) and 15 s (bands at 57 k-points) on 4 vCPUs (AMD EPYC).", "r²SCAN+SOC single point with band energies, 3 runs (8 atoms, 45 k-points): from 24 s (bands at 12 k-points) to 49 s (bands at 48 k-points) on 16 vCPUs (Intel Xeon), summing to 1.8 min.", "BoltzTraP2, band interpolation and Boltzmann transport (8 atoms, 13 bands, 61 irreducible k-points): 4 s on 4 vCPUs (Intel Xeon).", "BoltzTraP2, band interpolation and search for valleys (8 atoms, 13 bands, 61 irreducible k-points): 2 s on 4 vCPUs (Intel Xeon).", "Together these used 32 vCPU-minutes."]}}